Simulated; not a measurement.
{"formula": "CsMnSeBr6", "space_group": "P1", "property": "magnetic ground state among collinear orders", "method": {"name": "r²SCAN+U+rVV10 (U = 1.7 eV on Mn)", "program": "dft", "known_error": "On oxides and halides with a U in our tests, it told rightly whether a magnet has a net moment or is an antiferromagnet in 158 of 184, missed measured ordered moments by 0.3 μB on average, and gave an order to 10 of 11 that really have none. Its competing phases and elements may have used any of our builds. Put on one zero, their energies agreed within 0.13 meV per atom in nine of ten, but about one magnetic run in fifty ended in another state."}, "notes": ["The moments are spins alone, and a site's is that within a sphere whose radius is about 0.4 of its atom's shortest bond.", "A label such as Br4 counts that element's sites, in the structure's order.", "In our tests on five chlorides and bromides, the gap in r²SCAN with a U was up to 1.5 eV too narrow."], "caution": "Some of these results are doubtful; see the notes after them.", "structure": {"cell": {"a": 6.711, "b": 7.085, "c": 7.274, "alpha": 96.72, "beta": 93.71, "gamma": 117.26}, "sites": [["Cs", "1a", 0, 0, 0], ["Mn", "1a", 0.7354, 0.4746, 0.2853], ["Se", "1a", 0.3687, 0.5934, 0.6056], ["Br", "1a", 0.1207, 0.5592, 1.2134], ["Br", "1a", 0.4008, 0.2172, 0.4182], ["Br", "1a", 0.5604, 0.4387, 0.9582], ["Br", "1a", 0.4482, -0.0707, -0.2132], ["Br", "1a", 0.7921, -0.1771, 0.4781], ["Br", "1a", 0.9924, 0.4004, 0.6782]], "relaxed_in": "r²SCAN+U+rVV10 (U = 1.7 eV on Mn)", "starting_structure": "a calculated one from the Alexandria database"}, "values": {"magnetic_order": "antiferromagnetic", "kind_of_order_is_decided_in_this_method": true, "net_moment_μB_per_formula_unit": 0.0, "site_moments_μB": {"Mn": [4.35, -4.35], "Se": [0.32, -0.32], "Br4": [0.04, -0.04], "Br5": [0.03, -0.03], "Br3": [0.04, -0.04], "Br1": [0.11, -0.11]}, "list_of_orders": [{"order": "the ground state's order (spins opposed in all of the Mn–Mn pairs at 6.71 Å, all at 7.08 Å and all at 7.27 Å)", "energy_meV_per_magnetic_atom": -4.0}, {"order": "spins opposed in all of the Mn–Mn pairs at 6.71 Å, none at 7.08 Å and all at 7.27 Å", "energy_meV_per_magnetic_atom": -3.2}, {"order": "parallel spins", "energy_meV_per_magnetic_atom": 0}, {"order": "spins opposed in none of the Mn–Mn pairs at 6.71 Å, all at 7.08 Å and none at 7.27 Å", "energy_meV_per_magnetic_atom": 0.8}]}, "ground_state": {"method": "r²SCAN+U+rVV10", "program": "dft", "energy_above_hull_meV_per_atom": 111}, "notes_on_the_results": {"notes": ["By their coarse meshes of k-points, the list's energies can be several meV off.", "The crystal's relaxation moved far from the starting structure.", "Spins are opposed in all of the Mn–Mn pairs at 6.71 Å and in all at 7.08 Å. The spins form alternating (1 −1 1) layers, 4.6 Å apart. With its spins parallel, the net moment is 4.00 μB per formula unit, which counts the spin outside the spheres too.", "This is the lowest state found from 12 collinear starts. The list's distances and energies, per Mn, are from rougher runs with fewer k-points, on the structure relaxed from parallel spins. With the full k-points, and relaxed only where that promised a gain, this state lies 4.3 meV per Mn below parallel spins. Relaxing this order promised next to no gain, so its structure is the one to which the parallel start relaxed. The list leaves out further states, from +44 up."]}}